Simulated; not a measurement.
{"formula": "AgMgCo2F8", "space_group": "Amm2", "property": "magnetic ordering temperature, exchange couplings and magnons", "method": {"name": "r²SCAN+U (U = 2.3 eV on Co) fit to collinear orders' energies, with a classical Monte Carlo", "program": "The DFT code and UppASD 6.0.2", "known_error": "On oxides and fluorides with a U it was mostly too low, and came within a quarter of the measured ordering temperature for 7 of 9 in our first test but only 1 of 11 in a second, where it gave 0.1 to 2 times the measured one, and it was far too high for a ferromagnetic iodide."}, "notes": ["The couplings are from the energies of collinear orders, with the relaxed crystal held. 24 runs were made, in cells of up to 48 atoms. The k-meshes have 36 to 72 points.", "The magnons are from linear spin-wave theory without anisotropy.", "The Curie–Weiss temperature is much rougher than an ordering temperature, and can have the wrong sign where couplings compete.", "A coupling's neighbours are the number of such pairs that an atom of its first site has, on average.", "With a U the couplings and magnons may still be too strong. Classical spins order too low, which can hide that in the temperature.", "The remaining notes are on the crystal's structure and ground state.", "r²SCAN+U can choose the wrong magnetic order, or give one to a crystal that really has none.", "With a U, an order of the d orbitals can distort a crystal far more than it really does."], "caution": "The crystal's structure or ground state is in some doubt; see the notes after the results.", "structure": {"cell": {"a": 6.513, "b": 6.692, "c": 6.7}, "sites": [["Ag", "2a", 0, 0, 0], ["Mg", "2b", 0.5, 0, 0.0021], ["Co", "4c", 0.2604, 0, 0.5017], ["F", "4c", 0.2803, 0, 0.2069], ["F", "4c", 0.2802, 0, 0.7969], ["F", "4d", 0, 0.1843, 0.5061], ["F", "4e", 0.5, 0.201, 0.5]], "relaxed_in": "r²SCAN+U (U = 2.3 eV on Co)", "starting_structure": "a calculated one from the Alexandria database"}, "values": {"neel_temperature_K": 46, "mean_field_temperature_K": 88, "curie_weiss_temperature_K": -22, "model_keeps_the_order": true, "magnon_bandwidth_meV": 83, "fastest_magnon_speed_km_per_s": 4.0, "slowest_magnon_speed_km_per_s": 1.4, "mean_spins_with_what_they_induce_μB": {"Ag": 1.0, "Co": 3.0}, "chief_couplings": [{"pair": "Co–Co", "distance_Å": 3.12, "neighbours": 1, "spins": "opposed", "J_meV": -0.83}, {"pair": "Co–Co", "distance_Å": 3.39, "neighbours": 1, "spins": "parallel", "J_meV": -6.67}, {"pair": "Co–Co", "distance_Å": 4.73, "neighbours": 4, "spins": "opposed", "J_meV": -0.31}, {"pair": "Co–Co", "distance_Å": 5.82, "neighbours": 4, "spins": "opposed", "J_meV": -0.26}, {"pair": "Co–Co", "distance_Å": 6.69, "neighbours": 2, "spins": "parallel", "J_meV": -1.58}, {"pair": "Ag–Co", "distance_Å": 3.75, "neighbours": 4, "spins": "parallel", "J_meV": 7.11}, {"pair": "Ag–Co", "distance_Å": 3.75, "neighbours": 2, "spins": "opposed", "J_meV": -2.27}, {"pair": "Ag–Co", "distance_Å": 3.75, "neighbours": 2, "spins": "opposed", "J_meV": -1.05}, {"pair": "Ag–Ag", "distance_Å": 4.73, "neighbours": 4, "spins": "opposed", "J_meV": -0.41}]}, "ground_state": {"method": "r²SCAN+U", "program": "dft", "energy_above_hull_meV_per_atom": 43, "magnetic_order": "antiferromagnetic"}, "notes_on_the_results": {"notes": ["They are fitted to E = −Σ J e·e over pairs of unit vectors, so a positive J favours parallel spins. There are 16 couplings, out to 6.7 Å, which take in those of longer bonds. Of the couplings, 7 are too small to tell from none, and taken as none. The fit has no separate term for 2 bonds within that reach, the shortest at 6.70 Å, so their couplings are either missing or taken in by others. The fit misses the energies by 0.39 meV per spin, where those energies span 24 meV per spin. With only 7 of the couplings it misses by 0.97, so the others may be standing in for something else, and the results are rough. Divalent silver is like divalent copper, for which KCuF₃ came out over four times too warm, and it has hardly been tested here.", "All of one atom's couplings add up to: Ag +36.8, Co +10.9 meV. In such a sum each counts as positive where it favours this order. In the model, parallel spins lie 7.1 meV per spin above this order, with the structure held.", "In the model this order is stable against every small turn, so no spiral, canting or other order lies lower.", "With the same couplings, quantum spins that all had one S would have mean-field and Curie–Weiss temperatures (S + 1)/S times as large as these classical ones. But the model's moments differ in size, and if the real spins do too, no such factor holds.", "The remaining notes are on the crystal's structure and ground state.", "The crystal's structure is within 0.1 Å of space group Cmmm.", "The crystal's relaxation began in space group Cmmm with 12 atoms in the primitive cell, and didn't keep that symmetry.", "The crystal has moments on Ag, which has no U, and in our tests on such compounds the gap in r²SCAN+U was typically a third of HSE06's."]}, "run_times": {"this_property": ["r²SCAN+U single point, 24 runs (spin-polarised): from 14 s (24 atoms, 72 k-points) to 72 s (48 atoms, 36 k-points) on 16 vCPUs, summing to 14 min.", "UppASD, classical Heisenberg Monte Carlo temperature scan with the model's ground state and spin waves (6 spins and 44 couplings per cell, supercells of some thousands of spins): 21 s on 16 vCPUs (AMD EPYC).", "Together these used 3.9 vCPU-hours."]}}